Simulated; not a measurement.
{"formula": "Sc2CoSi2", "space_group": "Pbam", "property": "relaxed structure and formation energy", "method": {"name": "r²SCAN", "program": "dft", "known_error": "On magnetic metals in our tests, it missed measured formation enthalpies by 0.08 eV per atom and volumes by 2% on average. Its competing phases and elements may have used any of our builds. Put on one zero, their energies agreed within 0.13 meV per atom in nine of ten, but about one magnetic run in fifty ended in another state."}, "notes": ["A learned potential took the relaxation's first steps, and DFT finished it. No distortion of lower symmetry was looked for, except any that an order of spins or orbitals brings, so the crystal may be unstable against one.", "The hull is built from a list of measured and predicted phases of these elements, in the same method. Most of those were relaxed by a learned potential and then loosely by DFT, which in a few left the potential's cell as it was.", "In our tests the cohesive energies of 22 transition metals missed by 0.4 eV per atom on average, and a compound carries its elements' errors in proportion.", "The states at the Fermi level are averaged over about 0.1 eV.", "The formation energy is relative to hcp Sc (ferromagnetic in r²SCAN, unlike the real metal; the moments lower that metal by about 40 meV per Sc atom), ferromagnetic fcc Co (lower in r²SCAN than its usual form) and diamond Si.", "r²SCAN puts the magnetic metals Cr, Fe and Co too low in energy beside many of their compounds, so one that has been made can seem unstable, most of all where that element is among its competing phases. In our tests, the formation energies of CoSb, Co₂P, Zr₂Co, HfCo₂, FeGe, FeSi and Cr₃Si lay about 0.1 to 0.2 eV per atom above measured ones, but those of Pt's alloys with Cr or Fe (CrPt₃, FePt, FePt₃ and Fe₃Pt) lay about as far below.", "r²SCAN can give a metal moments that are too large, or that the real one lacks, and can choose the wrong order."], "caution": "Some of these results are doubtful; see the notes after them.", "values": {"formation_energy_eV_per_atom": -0.727, "energy_above_hull_meV_per_atom": 94, "cohesive_energy_eV_per_atom": 5.15, "band_gap_eV": 0.0, "states_at_fermi_level_per_eV_per_atom": 0.5, "unenhanced_sommerfeld_coefficient_mJ_per_K2_per_mol_of_atoms": 1.17, "density_g_per_cm3": 4.31, "volume_Å3_per_atom": 15.79, "magnetic_order": "antiferromagnetic", "kind_of_order_is_decided_in_this_method": true, "net_moment_μB_per_formula_unit": 0.0, "dimensions_of_bonding": 3, "is_polar": false, "nearest_neighbours_Å": {"Co–Si": 2.36, "Sc–Si": 2.68}, "neighbours": {"Sc": "6 Si (2 at 2.68, 2 at 2.80 and 2 at 2.93 Å), 2 Co at 2.87 Å and 5 Sc (1 at 3.03, 2 at 3.19 and 2 at 3.29 Å)", "Co": "4 Si (2 at 2.36 and 2 at 2.38 Å) and 4 Sc at 2.87 Å", "Si": "2 Co at 2.36 and 2.38 Å, 1 Si at 2.43 Å and 6 Sc (2 at 2.68, 2 at 2.80 and 2 at 2.93 Å)"}, "lowest_mixture_of_other_formulas": [{"formula": "Sc3CoSi3", "space_group": "C2/m", "share_of_atoms": 0.7, "formation_energy_eV_per_atom": -0.837, "structure_is_by_analogy": true}, {"formula": "ScCoSi", "space_group": "Pnma", "share_of_atoms": 0.3, "formation_energy_eV_per_atom": -0.785, "structure_is_from": "the Materials Project"}], "energy_above_that_mixture_meV_per_atom": 94}, "structure": {"cell": {"a": 5.952, "b": 6.309, "c": 4.205}, "sites": [["Sc", "4g", 0.208, 0.361, 0], ["Co", "2b", 0, 0, 0.5], ["Si", "4h", 0.1337, 0.645, 0.5]], "relaxed_in": "r²SCAN", "before_relaxation": {"source": "a calculated one from the Alexandria database", "space_group": "P4/mbm", "cell": {"a": 6.168, "c": 4.187}, "sites": [["Sc", "4g", 0.1717, 0.6717, 0], ["Co", "2b", 0, 0, 0.5], ["Si", "4h", 0.3604, 0.8604, 0.5]]}}, "notes_on_the_results": {"notes": ["The crystal's relaxation began in space group P4/mbm with 10 atoms in the primitive cell, and didn't keep that symmetry.", "Another structure of this formula, one from the Materials Project in space group C2/m, lies 91 meV per atom below the crystal. That structure has a formation energy of −0.819 eV per atom and 16.0 Å³ per atom, and is listed with 10 atoms in its primitive cell. On its own mesh of k-points, that structure's gap is zero in r²SCAN. The Materials Project or the COD lists a sample in that space group.", "Against the structure on which the magnetic orders were first compared, the lowest one's relaxation strains the crystal by up to 4.4% and shifts atoms by up to 0.31 Å."]}, "run_times": {"relaxation_and_ground_state": ["The learned potential PET-OMat, first guess at the structure, which DFT may not use (10 atoms): 6 s on 4 vCPUs (AMD EPYC).", "r²SCAN single point, 7 runs (10 atoms): from 8 s (54 k-points, spin-polarised) to 32 s (512 k-points, spin-polarised) on 4 vCPUs (Intel Xeon), summing to 2.0 min.", "r²SCAN single point, 13 runs (spin-polarised): from 8 s (20 atoms, 150 k-points, light settings) to 93 s (20 atoms, 288 k-points) on 16 vCPUs, summing to 6.5 min.", "r²SCAN relaxation, 4 runs (spin-polarised): from 12 s (10 atoms, 216 k-points, 5 steps) to 90 s (20 atoms, 120 k-points, 8 steps) on 16 vCPUs (Intel Xeon), summing to 2.1 min.", "r²SCAN single point with band energies (20 atoms, 288 k-points, bands at 136 k-points, spin-polarised): 2.6 min on 16 vCPUs (Intel Xeon).", "Together these used 3.1 vCPU-hours."]}}